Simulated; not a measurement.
{"formula": "CrTa2O5N", "space_group": "Cmmm", "property": "relaxed structure and formation energy", "method": {"name": "r²SCAN+U (U = 1 eV on Cr)", "program": "dft", "known_error": "On oxides and halides with a U in our tests, it missed measured formation enthalpies by 0.03 eV per atom and volumes by 1% on average. Its competing phases and elements may have used any of our builds. Put on one zero, their energies agreed within 0.13 meV per atom in nine of ten, but about one magnetic run in fifty ended in another state."}, "notes": ["A learned potential took the relaxation's first steps, and DFT finished it. No distortion of lower symmetry was looked for, except any that an order of spins or orbitals brings, so the crystal may be unstable against one.", "The values with spin–orbit coupling rest on a further run, with no atom moved and the spins started along c. All the others leave it out.", "The hull is built from a list of measured and predicted phases of these elements, in the same method. Most of those were relaxed by a learned potential and then loosely by DFT, which in a few left the potential's cell as it was.", "The energies of the metals with a U, and of O₂, F₂ and Cl₂, each have a shift that is fitted to measured formation enthalpies.", "A label such as Cr1 counts that element's sites, in the structure's order.", "The relaxed crystal is itself among the listed phases, one from the Materials Project.", "Its gap is called direct or indirect in the zone of the magnetic cell, which is twice as large as the crystal's primitive cell and folds its bands.", "In our tests on oxides, the gap in r²SCAN with a U missed measured ones by 0.5 eV on average, and was about as often too wide as too narrow.", "r²SCAN+U can choose the wrong magnetic order, or give one to a crystal that really has none."], "caution": "Some of these results are doubtful; see the notes after them.", "structure": {"cell": {"a": 6.605, "b": 6.653, "c": 9.197}, "sites": [["Cr", "2a", 0, 0, 0], ["Cr", "2c", 0.5, 0, 0.5], ["Ta", "4k", 0, 0, 0.3434], ["Ta", "4l", 0, 0.5, 0.1679], ["O", "4i", 0, 0.3048, 0], ["O", "8n", 0, 0.3052, 0.3271], ["O", "8o", 0.1987, 0, 0.1631], ["N", "4h", 0.1968, 0, 0.5]], "relaxed_in": "r²SCAN+U (U = 1 eV on Cr)", "before_relaxation": {"source": "a calculated one from the Alexandria database", "space_group": "Cmmm", "cell": {"a": 6.686, "b": 6.735, "c": 9.286}, "sites": [["Cr", "2a", 0, 0, 0], ["Cr", "2c", 0.5, 0, 0.5], ["Ta", "4k", 0, 0, 0.3435], ["Ta", "4l", 0, 0.5, 0.168], ["O", "4i", 0, 0.3064, 0], ["O", "8n", 0, 0.3044, 0.3261], ["O", "8o", 0.1993, 0, 0.1645], ["N", "4h", 0.1959, 0, 0.5]]}}, "values": {"formation_energy_eV_per_atom": -2.615, "energy_above_hull_meV_per_atom": 44, "band_gap_eV": 1.88, "gap_is_direct": false, "least_direct_gap_eV": 2.0, "density_g_per_cm3": 8.35, "volume_Å3_per_atom": 11.23, "magnetic_order": "antiferromagnetic", "kind_of_order_is_decided_in_this_method": true, "net_moment_μB_per_formula_unit": 0.0, "formation_energy_with_spin_orbit_eV_per_atom": -2.612, "band_gap_with_spin_orbit_eV": 1.88, "dimensions_of_bonding": 3, "is_polar": false, "nearest_neighbours_Å": {"Ta–N": 1.94, "Ta–O": 1.96, "Cr–O": 1.99, "Cr–N": 2.0}, "neighbours": {"Cr1": "6 O (4 at 1.99 and 2 at 2.03 Å) [CrO₆ octahedron, angles 82 to 98°]", "Cr2": "2 N at 2.00 Å and 4 O at 2.05 Å [CrN₂O₄ octahedron, angles 78 to 102°]", "Ta1": "2 N at 1.94 Å and 4 O (2 at 2.04 and 2 at 2.12 Å) [TaN₂O₄ octahedron, angles 77 to 100°]", "Ta2": "6 O (2 at 1.96, 2 at 1.99 and 2 at 2.02 Å) [TaO₆ octahedron, angles 80 to 98°]", "O1": "2 Ta at 2.02 Å and 1 Cr at 2.03 Å", "O2 and O3": "2 Ta at 1.96 to 2.12 Å and 1 Cr at 1.99 to 2.05 Å", "N": "2 Ta at 1.94 Å and 1 Cr at 2.00 Å"}, "shortest_distances_of_other_pairs_Å": {"Ta–Ta": 2.88, "Cr–Ta": 3.05}, "lowest_mixture_of_other_formulas": [{"formula": "CrTaO4", "space_group": "I4_1md", "share_of_atoms": 0.667, "formation_energy_eV_per_atom": -2.875, "structure_is_from": "the Materials Project"}, {"formula": "TaON", "space_group": "P2_1/c", "share_of_atoms": 0.333, "formation_energy_eV_per_atom": -2.229, "structure_is_from": "the Materials Project"}], "energy_above_that_mixture_meV_per_atom": 44}, "notes_on_the_results": {"notes": ["Through its 6 O, Cr1 shares edges with 2 Ta, and corners with 8 Ta. Through its 4 O and 2 N, Cr2 shares edges with 2 Ta, and corners with 8 Ta. Through its 4 O and 2 N, Ta1 shares edges with 1 Cr and 1 Ta, and corners with 4 Cr and 4 Ta (Ta–O–Ta 127 to 136°). Through its 6 O, Ta2 shares edges with 1 Cr and 1 Ta, and corners with 4 Cr and 4 Ta (Ta–O–Ta 127 to 136°).", "The formation energy is relative to Cr's fitted energy, bcc Ta, O₂'s fitted energy and N₂ molecules.", "Another structure of this formula, one from the Materials Project in space group Pmn2_1, lies 3 meV per atom below the crystal, which counts as a tie, and has nearly the same volume.", "In rougher runs, whose k-points may differ, another magnetic order lies only 2.5 meV per Cr above the one that is given, and has a gap in r²SCAN+U that is about 0.5 eV narrower.", "Occupations of the d shells' natural orbitals, out of 1 for each spin, with U = 1 eV on Cr: Cr1, majority 0.98 × 2, 0.97, 0.30, 0.28 and minority 0.24, 0.22, 0.09, 0.08 × 2; Cr2, majority 0.98 × 2, 0.97, 0.36, 0.27 and minority 0.28, 0.21, 0.09 × 2, 0.06."]}, "run_times": {"relaxation_and_ground_state": ["The learned potential PET-OMat, first guess at the structure, which DFT may not use (18 atoms): 9 s on 4 vCPUs (AMD EPYC).", "r²SCAN+U single point, 9 runs: from 9 s (18 atoms, 48 k-points, light settings) to 33 s (36 atoms, 24 k-points, spin-polarised, light settings) on 4 vCPUs (AMD EPYC), summing to 2.6 min.", "r²SCAN+U single point, 6 runs (spin-polarised): from 11 s (18 atoms, 192 k-points) to 41 s (36 atoms, 96 k-points) on 16 vCPUs (AMD EPYC), summing to 2.1 min.", "r²SCAN+U relaxation (18 atoms, 48 k-points, spin-polarised, 6 steps): 17 s on 16 vCPUs (AMD EPYC).", "r²SCAN+U single point with band energies, 3 runs (36 atoms, spin-polarised): from 20 s (20 k-points, bands at 11 k-points) to 84 s (96 k-points, bands at 54 k-points) on 16 vCPUs (AMD EPYC), summing to 3.1 min.", "r²SCAN+U+SOC single point with band energies (36 atoms, 20 k-points, bands at 11 k-points): 44 s on 16 vCPUs (AMD EPYC).", "Together these used 1.9 vCPU-hours."]}}